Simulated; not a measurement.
{"formula": "Ba3Pt2Zn2", "space_group": "Immm", "property": "electric field gradients and quadrupole couplings", "method": {"name": "r²SCAN", "program": "dft", "known_error": "These runs use's own PAW data, which differ from the ground state's."}, "notes": ["The gradients are for atoms at rest. Vzz is the tensor's principal value of largest size. A coupling is the size of eQVzz/h, for the isotope's tabulated quadrupole moment Q (Stone, IAEA, INDC(NDS)-0833, 2021). A site's number counts its element's sites in the structure's order.", "Spin–orbit coupling is left out, which can move the gradients at and beside Pt. In our tests it moved some heavy elements' by next to nothing, and Bi's in Bi₂Se₃ by over half.", "We haven't compared a gradient at Pt with measurement, so the known error doesn't cover it."], "caution": "Some of these results are doubtful; see the notes after them.", "values": {"sites": {"Ba1": {"Vzz_1e21_V_per_m2": -6.28, "asymmetry": 0.98, "isotope": "137Ba", "quadrupole_coupling_size_MHz": 35.9, "highest_NQR_line_MHz": 20.6}, "Ba2": {"Vzz_1e21_V_per_m2": -4.21, "asymmetry": 0.34, "isotope": "137Ba", "quadrupole_coupling_size_MHz": 24.0, "highest_NQR_line_MHz": 12.2}, "Pt": {"Vzz_1e21_V_per_m2": 17.9, "asymmetry": 0.55, "Vzz_axis": "along b"}, "Zn": {"Vzz_1e21_V_per_m2": 7.18, "asymmetry": 0.15, "isotope": "67Zn", "quadrupole_coupling_size_MHz": 21.2, "highest_NQR_line_MHz": 6.32}}}, "structure": {"cell": {"a": 4.443, "b": 4.64, "c": 19.725}, "sites": [["Ba", "2a", 0, 0, 0], ["Ba", "4j", 0.5, 0, 0.1868], ["Pt", "4j", 0.5, 0, 0.3658], ["Zn", "4i", 0, 0, 0.4326]], "relaxed_in": "r²SCAN", "starting_structure": "a calculated one from the Alexandria database"}, "ground_state": {"method": "r²SCAN", "program": "dft", "energy_above_hull_meV_per_atom": 38, "magnetic_order": "none"}, "notes_on_the_results": {"notes": ["By Löwdin's projections in the DFT code, Pt's d orbitals hold 9.27 electrons, and dxy + dx²−y² − (dxz + dyz)/2 − dz² is 0.00, with z along the axis of Vzz. These counts move charge from anions to cations, so they compare only between sites with like neighbours, and to about 0.03 electron. A positive imbalance makes Vzz more positive, but uneven p orbitals, which aren't counted, often outweigh it.", "The gradient at Pt is what is left of large parts that cancel.", "At Ba1, Ba2 and Zn, a coarser mesh of k-points may change the gradient by up to a quarter, or by 0.04 × 10²¹ V/m² where it is small.", "Where the asymmetry is near 1, Vzz's sign and axis say little."]}, "run_times": {"this_property": ["r²SCAN single point with electric field gradients (7 atoms, 2,160 k-points): 2.1 min on 4 vCPUs (Intel Xeon).", "r²SCAN single point with electric field gradients on a coarser k-mesh as a check (7 atoms, 1,125 k-points): 96 s on 4 vCPUs (Intel Xeon).", "r²SCAN single point (7 atoms, 480 k-points): 26 s on 4 vCPUs (AMD EPYC).", "Together these used 17 vCPU-minutes."]}}